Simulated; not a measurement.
{"formula": "Li3InRh2O6", "space_group": "C2/m", "property": "Bader charges", "method": {"name": "r²SCAN, with Bader's analysis of the density", "program": "our DFT code", "known_error": "In our tests on over 100 crystals, our DFT code's and VASP's mean charges of an element differed by 0.01 e in the median, and by about 0.3 e at most, in perchlorates, where our DFT code's match a calculation with all the electrons."}, "notes": ["A Bader charge is not an oxidation state: in a salt it's usually smaller, and in an alloy it also counts how the atoms share the space.", "Our own script averages the atoms' charges, and gives any maximum of the density on a bond between two like atoms of a non-metal or metalloid to those atoms.", "The remaining notes are on the crystal's structure and ground state.", "The gap of an oxide of Zn, Cd, In or tetravalent Sn in r²SCAN is often half the real one."], "structure": {"cell": {"a": 5.305, "b": 9.291, "c": 5.096, "beta": 108.84}, "sites": [["Li", "2a", 0, 0, 0], ["Li", "4g", 0, 0.3115, 0], ["In", "2d", 0, 0.5, 0.5], ["Rh", "4h", 0, 0.1662, 0.5], ["O", "4i", 0.2226, 0, 0.7327], ["O", "8j", 0.2453, 0.3267, 0.7341]], "relaxed_in": "r²SCAN", "starting_structure": "a calculated one from the Alexandria database"}, "values": {"mean_charges_e": {"Li": 0.91, "In": 1.9, "Rh": 1.26, "O": -1.19}, "mean_basin_volumes_Å3": {"Li": 3.1, "In": 11.2, "Rh": 11.8, "O": 12.4}}, "ground_state": {"method": "r²SCAN", "program": "our DFT code", "energy_above_hull_meV_per_atom": 5, "magnetic_order": "none"}, "run_times": {"this_property": ["Our DFT code, r²SCAN single point with Bader charges (12 atoms, 336 k-points): 29 s on 4 vCPUs (Intel Xeon)."]}}